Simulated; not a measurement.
{"formula": "Cu3CoF8", "space_group": "P1", "property": "electric field gradients and quadrupole couplings", "method": {"name": "r²SCAN+U (U = 3 eV on Cu and 2.3 eV on Co)", "program": "dft", "known_error": "In our tests on 74 crystals, none a known magnet or with a U, 83 quadrupole couplings lay typically 10% from the measured ones, but small ones can be far off, and in four salts with nearly degenerate d orbitals Fe's Mössbauer splittings were mostly 1.6 to 3 times too large."}, "notes": ["The gradients are for atoms at rest. Vzz is the tensor's principal value of largest size. A coupling is the size of eQVzz/h, for the isotope's tabulated quadrupole moment Q (Stone, IAEA, INDC(NDS)-0833, 2021). A site's number counts its element's sites in the structure's order.", "The gradients are those of the magnetic state, whose order, uneven filling of the orbitals or slight distortion can give a site a gradient or an asymmetry that the structure's symmetry forbids. Where it makes a site's atoms differ, the largest is given. An NQR line leaves out the hyperfine field of that order, which would split it.", "The remaining notes are on the crystal's structure and ground state.", "In our tests on five chlorides and bromides, the gap in r²SCAN with a U was up to 1.5 eV too narrow. We have tested no fluoride, whose gap may be several eV too narrow.", "r²SCAN+U can choose the wrong magnetic order, or give one to a crystal that really has none.", "Where Cu is beyond divalent, the gap and the moments can be false: r²SCAN with a U gave both to LaCuO₃, whose films are paramagnetic metals (Wang et al., arXiv:2504.07369, 2025).", "With a U, an order of the d orbitals can distort a crystal far more than it really does."], "caution": "Some of these results are doubtful; see the notes after them.", "values": {"sites": {"Cu1": {"Vzz_1e21_V_per_m2": 23.5, "asymmetry": 0.73, "Vzz_axis": "towards a neighbouring F", "isotope": "63Cu", "quadrupole_coupling_size_MHz": 125, "highest_NQR_line_MHz": 67.8}, "Cu2": {"Vzz_1e21_V_per_m2": 31.1, "asymmetry": 0.17, "Vzz_axis": "towards a neighbouring F", "isotope": "63Cu", "quadrupole_coupling_size_MHz": 165, "highest_NQR_line_MHz": 83.0}, "Cu3": {"Vzz_1e21_V_per_m2": 21.8, "asymmetry": 0.4, "Vzz_axis": "towards a neighbouring F", "isotope": "63Cu", "quadrupole_coupling_size_MHz": 116, "highest_NQR_line_MHz": 59.5}, "Co": {"Vzz_1e21_V_per_m2": 8.89, "asymmetry": 0.3, "isotope": "59Co", "quadrupole_coupling_size_MHz": 90.3, "highest_NQR_line_MHz": 19.2}, "F1": {"Vzz_1e21_V_per_m2": 15.2, "asymmetry": 0.16}, "F2": {"Vzz_1e21_V_per_m2": 6.77, "asymmetry": 0.21}, "F3": {"Vzz_1e21_V_per_m2": -10.5, "asymmetry": 0.16}, "F4": {"Vzz_1e21_V_per_m2": -9.44, "asymmetry": 0.85}, "F5": {"Vzz_1e21_V_per_m2": 5.88, "asymmetry": 0.77}, "F6": {"Vzz_1e21_V_per_m2": 15.2, "asymmetry": 0.1}, "F7": {"Vzz_1e21_V_per_m2": -8.85, "asymmetry": 0.51}, "F8": {"Vzz_1e21_V_per_m2": -10.1, "asymmetry": 0.57}}}, "structure": {"cell": {"a": 3.958, "b": 6.569, "c": 6.639, "alpha": 107.49, "beta": 104.08, "gamma": 90.36}, "sites": [["Cu", "1a", 0, 0, 0], ["Cu", "1a", 0.0695, 0.5926, 0.1876], ["Cu", "1a", 0.7242, 0.5887, 0.5873], ["Co", "1a", 0.6605, 0.9955, 0.3952], ["F", "1a", 0.015, 0.2852, 0.0268], ["F", "1a", 0.135, 0.9567, 0.3432], ["F", "1a", 0.1874, 0.5698, 0.4784], ["F", "1a", 0.5249, 0.0104, 0.0771], ["F", "1a", 0.5966, 0.6592, 0.247], ["F", "1a", 0.7065, 0.302, 0.5455], ["F", "1a", 0.7493, 0.8909, 0.6607], ["F", "1a", 0.9687, 0.6862, 0.9328]], "relaxed_in": "r²SCAN+U (U = 3 eV on Cu and 2.3 eV on Co)", "starting_structure": "a calculated one from the Alexandria database"}, "ground_state": {"method": "r²SCAN+U", "program": "dft", "energy_above_hull_meV_per_atom": 84, "magnetic_order": "antiferromagnetic"}, "notes_on_the_results": {"notes": ["By Löwdin's projections, Cu1's d orbitals hold 9.15 electrons, and dxy + dx²−y² − (dxz + dyz)/2 − dz² is +0.73, with z along the axis of Vzz; Cu2's d orbitals hold 9.13 electrons, and dxy + dx²−y² − (dxz + dyz)/2 − dz² is +0.81, with z along the axis of Vzz; Cu3's d orbitals hold 9.15 electrons, and dxy + dx²−y² − (dxz + dyz)/2 − dz² is +0.78, with z along the axis of Vzz. These counts move charge from anions to cations, so they compare only between sites with like neighbours, and to about 0.03 electron. A positive imbalance makes Vzz more positive, but uneven p orbitals, which aren't counted, often outweigh it.", "Where the asymmetry is near 1, Vzz's sign and axis say little.", "The remaining notes are on the crystal's structure and ground state.", "The crystal's relaxation began in space group Cm with 12 atoms in the primitive cell, and didn't keep that symmetry.", "The electrons with a U may settle in several states, and this is the lowest that a search found in this cell."]}, "run_times": {"this_property": ["r²SCAN+U single point with electric field gradients (24 atoms, 150 k-points, spin-polarised): 1.8 min on 16 vCPUs (AMD EPYC).", "r²SCAN+U single point (24 atoms, 150 k-points, spin-polarised): 1.9 min on 16 vCPUs (AMD EPYC).", "Together these used 60 vCPU-minutes."]}}